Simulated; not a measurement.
{"formula": "Na2LiGaI4", "space_group": "P2/m", "property": "relaxed structure and formation energy", "method": {"name": "r²SCAN+rVV10", "program": "our DFT code"}, "notes": ["A learned potential took the relaxation's first steps, and DFT finished it. No distortion of lower symmetry was looked for, except any that an order of spins or orbitals brings, so the crystal may be unstable against one.", "The values with spin–orbit coupling rest on a further run, with no atom moved. All the others leave it out. In our tests on six compounds, our DFT code and VASP differed by 0.01 eV per atom on average in the coupling's effect on the formation energy.", "The hull is built from a list of measured and predicted phases of these elements, in the same method. Most of those were relaxed by a learned potential and then loosely by DFT, which in a few left the potential's cell as it was.", "A label such as Na1 counts that element's sites, in the structure's order.", "The formation energy is relative to bcc Na, bcc Li, α-Ga and solid I₂.", "Our list of phases has no other structure of this formula, so none was compared.", "The gap of a halide in r²SCAN+rVV10 is typically 25 to 35% too narrow, by our tests."], "structure": {"cell": {"a": 7.754, "b": 4.479, "c": 7.825, "beta": 109.31}, "sites": [["Na", "1a", 0, 0, 0], ["Na", "1f", 0, 0.5, 0.5], ["Li", "1e", 0.5, 0.5, 0], ["Ga", "1g", 0.5, 0, 0.5], ["I", "2m", 0.2582, 0, 0.7639], ["I", "2n", 0.2508, 0.5, 0.2374]], "relaxed_in": "r²SCAN+rVV10", "before_relaxation": {"source": "a calculated one from the Alexandria database", "space_group": "P2/m", "cell": {"a": 7.883, "b": 4.551, "c": 7.956, "beta": 109.35}, "sites": [["Na", "1a", 0, 0, 0], ["Na", "1f", 0, 0.5, 0.5], ["Li", "1e", 0.5, 0.5, 0], ["Ga", "1g", 0.5, 0, 0.5], ["I", "2m", 0.2603, 0, 0.7654], ["I", "2n", 0.2528, 0.5, 0.2363]]}}, "values": {"formation_energy_eV_per_atom": -1.123, "energy_above_hull_meV_per_atom": 58, "cohesive_energy_eV_per_atom": 2.71, "band_gap_eV": 3.11, "gap_is_direct": false, "least_direct_gap_eV": 3.19, "density_g_per_cm3": 4.08, "volume_Å3_per_atom": 32.06, "magnetic_order": "none", "formation_energy_with_spin_orbit_eV_per_atom": -1.109, "band_gap_with_spin_orbit_eV": 3.06, "least_direct_gap_with_spin_orbit_eV": 3.12, "dimensions_of_bonding": 3, "is_polar": false, "nearest_neighbours_Å": {"Li–I": 3.09, "Na–I": 3.14, "Ga–I": 3.22}, "neighbours": {"Na1": "6 I at 3.14 Å [NaI₆ octahedron]", "Na2": "6 I (4 at 3.25 and 2 at 3.26 Å) [NaI₆ octahedron]", "Li": "6 I (2 at 3.09 and 4 at 3.11 Å) [LiI₆ octahedron]", "Ga": "6 I at 3.22 Å [GaI₆ octahedron, angles 87 to 93°]", "I1": "2 Li at 3.11 Å, 3 Na (1 at 3.14 and 2 at 3.25 Å) and 1 Ga at 3.22 Å", "I2": "1 Li at 3.09 Å, 3 Na (2 at 3.14 and 1 at 3.26 Å) and 2 Ga at 3.22 Å"}, "lowest_mixture_of_other_formulas": [{"formula": "NaI", "space_group": "Fm-3m", "share_of_atoms": 0.5, "formation_energy_eV_per_atom": -1.472, "structure_is_from": "the Materials Project"}, {"formula": "LiGaI3", "space_group": "P2_1/m", "share_of_atoms": 0.312, "formation_energy_eV_per_atom": -0.88, "structure_is_from": "the Materials Project"}, {"formula": "LiI", "space_group": "Fm-3m", "share_of_atoms": 0.125, "formation_energy_eV_per_atom": -1.365, "structure_is_from": "the Materials Project"}, {"formula": "Ga", "share_of_atoms": 0.062}], "energy_above_that_mixture_meV_per_atom": 58}, "notes_on_the_results": {"notes": ["Through its 6 I, Na1 shares edges with 6 Na, 4 Li and 2 Ga, and corners with 6 Ga. Through its 6 I, Na2 shares edges with 6 Na, 2 Li and 4 Ga, and corners with 6 Li. Through its 6 I, Li shares edges with 6 Na, 2 Li and 4 Ga, and corners with 6 Na. Through its 6 I, Ga shares edges with 6 Na, 4 Li and 2 Ga, and corners with 6 Na.", "No moments survive from a start with parallel spins.", "The band gap is indirect, from a point near k = (0, 0.14, 0.5) to the zone-boundary point k = (0.5, 0, 0). The least direct gap lies at the zone-boundary point k = (0, 0, 0.5). Here k is in the reciprocal axes of the conventional cell."], "on_the_method": {"known_error": "On compounds with a large volume per atom in our tests, it missed measured formation enthalpies by 0.06 eV per atom and volumes by 1.7% on average. Its competing phases and elements may have used any of our builds. Put on one zero, their energies agreed within 0.13 meV per atom in nine of ten, but about one magnetic run in fifty ended in another state."}}, "run_times": {"relaxation_and_ground_state": ["The learned potential PET-MAD, first guess at the structure, which DFT may not use (8 atoms): 13 s on 4 vCPUs (AMD EPYC).", "Our DFT code, r²SCAN+rVV10 single point, 2 runs (8 atoms): 8 s (36 k-points, spin-polarised) and 15 s (32 k-points) on 4 vCPUs.", "Our DFT code, r²SCAN+rVV10 relaxation (8 atoms, 36 k-points, 5 steps): 9 s on 4 vCPUs (AMD EPYC).", "Our DFT code, r²SCAN+rVV10 relaxation (8 atoms, 144 k-points, 3 steps): 6 s on 16 vCPUs (AMD EPYC).", "Our DFT code, r²SCAN+rVV10 single point with band energies (8 atoms, 36 k-points, bands at 96 k-points): 11 s on 16 vCPUs (Intel Xeon).", "Our DFT code, r²SCAN+rVV10 single point with band energies (8 atoms, 36 k-points, bands at 25 k-points): 7 s on 4 vCPUs (AMD EPYC).", "Our DFT code, r²SCAN+rVV10+SOC single point with band energies (8 atoms, 32 k-points, bands at 11 k-points): 9 s on 16 vCPUs (Intel Xeon).", "Together these used 10 vCPU-minutes."]}}